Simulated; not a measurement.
{"formula": "TbNi12B6", "space_group": "R-3m", "property": "Bader charges", "method": {"name": "r²SCAN, with Bader's analysis of the density", "program": "our DFT code", "known_error": "In our tests on ten compounds of lanthanides with 4f in the core, our DFT code's charge on the lanthanide was 0.03 to 0.08 e higher than VASP's, and no other element's differed by more."}, "notes": ["Sites are numbered by element in the order of the structure's list, and are given only where an element's atoms differ by 0.05 e or more.", "A Bader charge is not an oxidation state: in a salt it's usually smaller, and in an alloy it also counts how the atoms share the space.", "Our own script averages the atoms' charges, and gives any maximum of the density on a bond between two like atoms of a non-metal or metalloid to those atoms.", "Electrons between the atoms, as in an electride, count as an atom's unless the density has a maximum there.", "The remaining notes are on the crystal's structure and ground state.", "Tb is calculated as trivalent, with its 4f electrons held in the core, so their moment and levels are left out. Its PAW file is pslibrary's, regenerated with an added f projector that was set by agreement with VASP."], "structure": {"cell": {"a": 9.418, "c": 7.313}, "sites": [["Tb", "3a", 0, 0, 0], ["Ni", "18g", 0.3694, 0, 0.5], ["Ni", "18h", 0.0889, 0.9111, 0.365], ["B", "18h", 0.1451, 0.8549, 0.6201]], "relaxed_in": "r²SCAN", "starting_structure": "a calculated one from the Materials Project"}, "values": {"mean_charges_e": {"Tb": 1.78, "Ni": -0.01, "B": -0.28}, "charges_of_unlike_sites_e": {"Ni1": -0.04, "Ni2": 0.03}, "mean_basin_volumes_Å3": {"Tb": 16.1, "Ni": 10.4, "B": 7.8}}, "ground_state": {"method": "r²SCAN", "program": "our DFT code", "energy_above_hull_meV_per_atom": 0, "magnetic_order_without_4f_moments": "none"}, "run_times": {"this_property": ["Our DFT code, r²SCAN single point with Bader charges (19 atoms, 540 k-points): 32 s on 16 vCPUs (AMD EPYC)."]}}